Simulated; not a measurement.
{"formula": "CuGa2AsSe2", "space_group": "Cmc2_1", "property": "relaxed structure and formation energy", "method": {"name": "r²SCAN", "program": "dft", "known_error": "On compounds other than oxides and halides in our tests, it missed measured formation enthalpies by 0.06 eV per atom and volumes by 1.6% on average. Its competing phases and elements may have used any of our builds. Put on one zero, their energies agreed within 0.13 meV per atom in nine of ten, but about one magnetic run in fifty ended in another state."}, "notes": ["A learned potential took the relaxation's first steps, and DFT finished it. No distortion of lower symmetry was looked for, except any that an order of spins or orbitals brings, so the crystal may be unstable against one.", "The hull is built from a list of measured and predicted phases of these elements, in the same method. Most of those were relaxed by a learned potential and then loosely by DFT, which in a few left the potential's cell as it was.", "In our tests the cohesive energies of 22 transition metals missed by 0.4 eV per atom on average, and a compound carries its elements' errors in proportion.", "Our list of phases has no other structure of this formula, so none was compared.", "r²SCAN puts Cu's and Ag's filled d levels too high, so such a compound's gap is typically 0.6 to 1.1 eV too narrow, and can close."], "caution": "Some of these results are doubtful; see the notes after them.", "structure": {"cell": {"a": 11.905, "b": 6.869, "c": 6.599}, "sites": [["Cu", "4a", 0, 0.1682, 0], ["Ga", "8b", 0.1553, 0.3238, 0.4846], ["As", "4a", 0, 0.1472, 0.3544], ["Se", "8b", 0.1669, 0.3335, 0.8659]], "relaxed_in": "r²SCAN", "before_relaxation": {"source": "a calculated one from the Alexandria database", "space_group": "Cmc2_1", "cell": {"a": 12.08, "b": 6.966, "c": 6.684}, "sites": [["Cu", "4a", 0, 0.171, 0], ["Ga", "8b", 0.1549, 0.3228, 0.4847], ["As", "4a", 0, 0.1433, 0.3536], ["Se", "8b", 0.1664, 0.3337, 0.867]]}}, "values": {"formation_energy_eV_per_atom": -0.435, "energy_above_hull_meV_per_atom": 99, "cohesive_energy_eV_per_atom": 3.35, "band_gap_eV": 0.38, "gap_is_direct": false, "least_direct_gap_eV": 0.47, "density_g_per_cm3": 5.36, "volume_Å3_per_atom": 22.48, "magnetic_order": "none", "dimensions_of_bonding": 3, "is_polar": true, "nearest_neighbours_Å": {"Cu–As": 2.34, "Ga–As": 2.37, "Cu–Se": 2.45}, "neighbours": {"Cu": "2 As at 2.34 and 2.37 Å and 2 Se at 2.45 Å [CuAs₂Se₂ tetrahedron, angles 106 to 113°]", "Ga": "1 As at 2.37 Å and 3 Se (1 at 2.48, 1 at 2.50 and 1 at 2.52 Å) [GaAsSe₃ tetrahedron, angles 105 to 115°]", "As": "2 Cu at 2.34 and 2.37 Å and 2 Ga at 2.37 Å", "Se": "1 Cu at 2.45 Å and 3 Ga (1 at 2.48, 1 at 2.50 and 1 at 2.52 Å)"}, "shortest_distances_of_other_pairs_Å": {"Ga–Ga": 3.7, "Cu–Ga": 3.85}, "lowest_mixture_of_other_formulas": [{"formula": "CuGaSe2", "space_group": "I-42d", "share_of_atoms": 0.667, "formation_energy_eV_per_atom": -0.575, "structure_is_from": "the Materials Project"}, {"formula": "GaAs", "space_group": "F-43m", "share_of_atoms": 0.333, "formation_energy_eV_per_atom": -0.454, "structure_is_from": "the Materials Project"}], "energy_above_that_mixture_meV_per_atom": 99}, "notes_on_the_results": {"notes": ["With a gap as narrow as this crystal's, r²SCAN can put the wrong valley lowest, as it does in Ge.", "Through its 2 As and 2 Se, Cu shares corners with 2 Cu (Cu–As–Cu 117°) and 10 Ga. Through its 1 As and 3 Se, Ga shares corners with 5 Cu and 7 Ga (Ga–As/Se–Ga 102 to 111°).", "The formation energy is relative to fcc Cu, α-Ga, black As (not its usual form) and trigonal Se.", "No moments survive from a start with parallel spins.", "The band gap is indirect, from the zone-boundary point k = (1, 0, 0) to Γ. The least direct gap lies at Γ. Here k is in the reciprocal axes of the conventional cell."]}, "run_times": {"relaxation_and_ground_state": ["The learned potential PET-MAD, first guess at the structure, which DFT may not use (12 atoms): 12 s on 4 vCPUs (AMD EPYC).", "r²SCAN single point, 5 runs (12 atoms): from 10 s (48 k-points, light settings) to 33 s (192 k-points) on 4 vCPUs (AMD EPYC), summing to 1.9 min.", "r²SCAN relaxation (12 atoms, 72 k-points, 6 steps): 15 s on 16 vCPUs (AMD EPYC).", "r²SCAN single point with band energies (12 atoms, 96 k-points, bands at 100 k-points): 22 s on 16 vCPUs (AMD EPYC).", "r²SCAN single point with band energies, 2 runs (12 atoms, 96 k-points): 21 s (bands at 8 k-points) and 26 s (bands at 12 k-points) on 4 vCPUs (AMD EPYC).", "Together these used 22 vCPU-minutes."]}}